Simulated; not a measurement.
{"formula": "Ag9Au2Sn", "space_group": "P4/mmm", "property": "relaxed structure and formation energy", "method": {"name": "r²SCAN", "program": "dft", "known_error": "On alloys and other crystals with few anions or none in our tests, it missed measured formation enthalpies by 0.05 eV per atom and volumes by 1.5% on average. Its competing phases and elements may have used any of our builds. Put on one zero, their energies agreed within 0.13 meV per atom in nine of ten, but about one magnetic run in fifty ended in another state."}, "notes": ["A learned potential took the relaxation's first steps, and DFT finished it. No distortion of lower symmetry was looked for, except any that an order of spins or orbitals brings, so the crystal may be unstable against one.", "The values with spin–orbit coupling rest on a further run, with no atom moved. All the others leave it out.", "The hull is built from a list of measured and predicted phases of these elements, in the same method. Most of those were relaxed by a learned potential and then loosely by DFT, which in a few left the potential's cell as it was.", "In our tests the cohesive energies of 22 transition metals missed by 0.4 eV per atom on average, and a compound carries its elements' errors in proportion.", "The states at the Fermi level are averaged over about 0.1 eV.", "A label such as Ag1 counts that element's sites, in the structure's order.", "The formation energy is relative to fcc Ag, fcc Au and grey Sn.", "Our list of phases has no other structure of this formula, so none was compared.", "r²SCAN puts grey tin, the reference for Sn, about 0.1 eV per atom too far below white tin, the metal (against the real difference in Mehl et al., arXiv:2010.07168). So a metal's formation energy can be about 0.1 eV too high for each Sn atom, as our fit to measured intermetallics also finds, with a wide scatter. That changes its energy above the hull only where elemental Sn is a competing phase."], "structure": {"cell": {"a": 4.17, "c": 12.297}, "sites": [["Ag", "1a", 0, 0, 0], ["Ag", "2e", 0, 0.5, 0.5], ["Ag", "2g", 0, 0, 0.3367], ["Ag", "4i", 0, 0.5, 0.1731], ["Au", "2h", 0.5, 0.5, 0.3376], ["Sn", "1c", 0.5, 0.5, 0]], "relaxed_in": "r²SCAN", "before_relaxation": {"source": "a calculated one from the Alexandria database", "space_group": "P4/mmm", "cell": {"a": 4.228, "c": 12.356}, "sites": [["Ag", "1a", 0, 0, 0], ["Ag", "2e", 0, 0.5, 0.5], ["Ag", "2g", 0, 0, 0.3368], ["Ag", "4i", 0, 0.5, 0.1725], ["Au", "2h", 0.5, 0.5, 0.3372], ["Sn", "1c", 0.5, 0.5, 0]]}}, "values": {"formation_energy_eV_per_atom": -0.021, "energy_above_hull_meV_per_atom": 24, "cohesive_energy_eV_per_atom": 3.02, "band_gap_eV": 0.0, "states_at_fermi_level_per_eV_per_atom": 0.28, "unenhanced_sommerfeld_coefficient_mJ_per_K2_per_mol_of_atoms": 0.65, "density_g_per_cm3": 11.52, "volume_Å3_per_atom": 17.82, "magnetic_order": "none", "formation_energy_with_spin_orbit_eV_per_atom": -0.019, "band_gap_with_spin_orbit_eV": 0.0, "states_at_fermi_level_with_spin_orbit_per_eV_per_atom": 0.28, "dimensions_of_bonding": 3, "is_polar": false, "nearest_neighbours_Å": {"Ag–Ag": 2.89, "Ag–Au": 2.89, "Ag–Sn": 2.95}, "neighbours": {"Ag1": "4 Sn at 2.95 Å and 8 Ag at 2.98 Å [cuboctahedron]", "Ag2": "4 Au at 2.89 Å and 8 Ag (4 at 2.89 and 4 at 2.95 Å) [cuboctahedron]", "Ag3": "8 Ag (4 at 2.89 and 4 at 2.90 Å) and 4 Au at 2.95 Å [cuboctahedron]", "Ag4": "8 Ag (2 at 2.90, 4 at 2.95 and 2 at 2.98 Å), 2 Au at 2.91 Å and 2 Sn at 2.98 Å [cuboctahedron]", "Au": "12 Ag (4 at 2.89, 4 at 2.91 and 4 at 2.95 Å) [cuboctahedron]", "Sn": "12 Ag (4 at 2.95 and 8 at 2.98 Å) [cuboctahedron]"}, "shortest_distances_of_other_pairs_Å": {"Au–Au": 3.99}, "lowest_mixture_of_other_formulas": [{"formula": "Ag8Au", "space_group": "I4/mmm", "share_of_atoms": 0.75, "formation_energy_eV_per_atom": -0.03, "structure_is_from": "Alexandria"}, {"formula": "Au2Sn3", "space_group": "Pnma", "share_of_atoms": 0.139, "formation_energy_eV_per_atom": -0.115, "structure_is_from": "our own calculations"}, {"formula": "Ag3Au", "space_group": "Pm-3m", "share_of_atoms": 0.111, "formation_energy_eV_per_atom": -0.059, "structure_is_from": "the Materials Project"}], "energy_above_that_mixture_meV_per_atom": 24}, "notes_on_the_results": {"notes": ["The relaxed crystal is itself among the listed phases, one from Alexandria.", "No lower state came from starting with parallel spins."]}, "run_times": {"relaxation_and_ground_state": ["The learned potential PET-MAD, first guess at the structure, which DFT may not use (12 atoms): 14 s on 4 vCPUs (AMD EPYC).", "r²SCAN single point, 5 runs (12 atoms): from 11 s (144 k-points, light settings) to 23 s (392 k-points) on 4 vCPUs (AMD EPYC), summing to 82 s.", "r²SCAN relaxation (12 atoms, 243 k-points, 7 steps): 12 s on 16 vCPUs (AMD EPYC).", "r²SCAN single point with band energies (12 atoms, 196 k-points, bands at 121 k-points): 20 s on 16 vCPUs (Intel Xeon).", "r²SCAN single point with density of states (12 atoms, 147 k-points, 1,176-point k-mesh for the density of states): 13 s on 16 vCPUs (AMD EPYC).", "r²SCAN+SOC single point with density of states (12 atoms, 147 k-points, 1,176-point k-mesh for the density of states): 37 s on 16 vCPUs (AMD EPYC).", "Together these used 28 vCPU-minutes."]}}